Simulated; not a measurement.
{"formula": "Sr3Cu2O7", "space_group": "I4/mmm", "property": "Bader charges", "method": {"name": "r²SCAN, with Bader's analysis of the density", "program": "our DFT code", "known_error": "In our tests on over 100 crystals, our DFT code's and VASP's mean charges of an element differed by 0.01 e in the median, and by about 0.3 e at most, in perchlorates, where our DFT code's match a calculation with all the electrons."}, "notes": ["Sites are numbered by element in the order of the structure's list, and are given only where an element's atoms differ by 0.05 e or more.", "A Bader charge is not an oxidation state: in a salt it's usually smaller, and in an alloy it also counts how the atoms share the space.", "Our own script averages the atoms' charges, and gives any maximum of the density on a bond between two like atoms of a non-metal or metalloid to those atoms.", "Electrons between the atoms, as in an electride, count as an atom's unless the density has a maximum there.", "The remaining notes are on the crystal's structure and ground state.", "Without a U, r²SCAN can turn an insulating oxide or halide with moments into a metal.", "r²SCAN can give a metal moments that are too large, or that the real one lacks, and can choose the wrong order."], "caution": "The crystal's structure or ground state is in some doubt; see the notes after the results.", "structure": {"cell": {"a": 3.853, "c": 19.786}, "sites": [["Sr", "2a", 0, 0, 0], ["Sr", "4e", 0, 0, 0.1809], ["Cu", "4e", 0, 0, 0.4027], ["O", "2b", 0, 0, 0.5], ["O", "4e", 0, 0, 0.3071], ["O", "8g", 0, 0.5, 0.0949]], "relaxed_in": "r²SCAN", "starting_structure": "a calculated one from the Alexandria database"}, "values": {"mean_charges_e": {"Sr": 1.61, "Cu": 1.44, "O": -1.1}, "charges_of_unlike_sites_e": {"O1": -1.02, "O2": -1.19, "O3": -1.08}, "mean_basin_volumes_Å3": {"Sr": 15.6, "Cu": 6.9, "O": 12.3}}, "ground_state": {"method": "r²SCAN", "program": "our DFT code", "energy_above_hull_meV_per_atom": 75, "magnetic_order": "ferromagnetic", "kind_of_order_is_decided_in_this_method": false}, "notes_on_the_results": {"notes": ["The remaining notes are on the crystal's structure and ground state.", "The magnetic order is undecided, since the lowest states are too close to rank with confidence."]}, "run_times": {"this_property": ["Our DFT code, r²SCAN single point with Bader charges (12 atoms, 675 k-points, spin-polarised): 35 s on 16 vCPUs (AMD EPYC)."]}}